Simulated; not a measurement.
{"formula": "TlInS2", "space_group": "C2/c", "property": "orbital make-up of the electronic states", "method": {"name": "r²SCAN+rVV10, with Löwdin's projections of the states", "program": "our DFT code", "known_error": "In our tests on 61 crystals, our DFT code and VASP agreed within 0.05 eV on a centre and 1 point on a share nine times in ten, but another choice of orbitals often changes a share by 10 to 60% of itself, and typically moves a centre by 0.1 eV, or by 0.3 for an early metal's d and 0.7 for a metal's p."}, "notes": ["Our DFT code projects the states on free atoms' orbitals, made orthogonal by Löwdin's method, and our own script averages over energy, so counts and shares are approximate.", "A shell's centre is the mean energy of the middle 80% of its filled states, over all its element's atoms, and its marks are the means around their 10% and 90% points. Its count includes its share of the bonds, so a formally empty shell has one too.", "Energies are from the valence-band top, and states are counted down to −17 eV. A shell may have gaps between its marks, so its centre is a mean and needn't be a level. Weight in a distant band can pull a mark far out, and the centre too.", "The shares of the highest filled and the lowest empty state are means over any states that are degenerate with them. Those within 0.3 eV can differ, since a flatter band nearby can outweigh that state.", "The rest of the states lies in shells that aren't named, such as most elements' outer s, or in no orbital, as between the atoms.", "These states are calculated without spin–orbit coupling, which would split In 5p and Tl 6p.", "The remaining notes are on the crystal's structure and ground state.", "The gap in r²SCAN+rVV10 is typically 20 to 30% too narrow, by our tests."], "caution": "The crystal's structure or ground state is in some doubt; see the notes after the results.", "structure": {"cell": {"a": 10.951, "b": 10.943, "c": 15.078, "beta": 107.16}, "sites": [["Tl", "8f", 0.0676, 0.2351, 0.3817], ["Tl", "8f", 0.1907, 0.487, 0.122], ["In", "8f", 0.0863, 0.1537, 0.6522], ["In", "8f", 0.1648, 0.399, 0.8574], ["S", "4e", 0, 0.4697, 0.25], ["S", "4e", 0, 0.9831, 0.25], ["S", "8f", 0.0598, 0.2923, 0.9577], ["S", "8f", 0.1881, 0.0498, 0.5476], ["S", "8f", 0.2365, 0.2311, 0.2354]], "relaxed_in": "r²SCAN+rVV10", "starting_structure": "a calculated one from the Materials Project"}, "values": {"filled_shells": {"Tl 6s": {"electrons_per_atom": 1.9, "centre_eV": -4.21, "lower_mark_eV": -5.9, "upper_mark_eV": -0.9}, "Tl 6p": {"electrons_per_atom": 0.8, "centre_eV": null, "lower_mark_eV": null, "upper_mark_eV": -1.3}, "In 5s": {"electrons_per_atom": 0.9, "centre_eV": -6.4, "lower_mark_eV": -12.8, "upper_mark_eV": -3.8}, "In 5p": {"electrons_per_atom": 1.5, "centre_eV": null, "lower_mark_eV": null, "upper_mark_eV": -1.8}, "S 3p": {"electrons_per_atom": 4.7, "centre_eV": -2.27, "lower_mark_eV": -5.2, "upper_mark_eV": -0.8}}, "shares_within_0.3_eV_of_the_valence_band_top_percent": {"S 3p": 71, "Tl 6s": 21, "Tl 6p": 3, "In 5p": 2, "In 5s": 1, "the rest": 3}, "shares_within_0.3_eV_of_the_conduction_band_bottom_percent": {"Tl 6p": 41, "In 5s": 20, "S 3p": 14, "In 5p": 7, "Tl 6s": 1, "the rest": 17}, "shares_of_the_highest_filled_state_percent": {"S 3p": 72, "Tl 6s": 21, "Tl 6p": 2, "In 5p": 1, "the rest": 3}, "shares_of_the_lowest_empty_state_percent": {"Tl 6p": 35, "In 5s": 26, "S 3p": 16, "In 5p": 1, "Tl 6s": 1, "the rest": 22}}, "ground_state": {"method": "r²SCAN+rVV10", "program": "our DFT code", "energy_above_hull_meV_per_atom": 35, "magnetic_order": "none"}, "notes_on_the_results": {"notes": ["Part of Tl 6p lies far down, among the s bands, which pull its lower mark down to −12.4 eV, and can pull its centre too, which comes out at −4.26 eV, so neither is given as a value.", "Part of In 5p lies far down, among the s bands, which pull its lower mark down to −12.4 eV, and can pull its centre too, which comes out at −5.72 eV, so neither is given as a value.", "The remaining notes are on the crystal's structure and ground state.", "The crystal's relaxation moved far from the starting structure.", "The crystal lies 35 meV per atom above another structure of this formula, a measured one (COD 7222901) in space group P6_3/mmc."]}, "run_times": {"this_property": ["Our DFT code, r²SCAN+rVV10 single point with density of states (32 atoms, 48 k-points, 256-point k-mesh for the density of states): 2.6 min on 16 vCPUs (AMD EPYC)."]}}